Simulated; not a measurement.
{"material": "amorphous As₁₆Ge₁₁Te₇₃", "nominal_atomic_percent": {"As": 16.0, "Ge": 11.0, "Te": 73.0}, "how_its_cells_were_made": "A learned potential (a NEP) cooled 6 melts of about 100 atoms (starting temperature 1200 K) at 0.7 K/ps, under 0.3 GPa, and another, PET-MAD, annealed them. VASP, in r²SCAN+rVV10 without spin, then relaxed each glass's atoms and volume at 0 K. The melts were cooled under a load, which was chosen to bring six trial glasses near their measured densities. So fast a quench leaves more disorder than a real glass has, and the composition may really crystallise or unmix.", "cell": "Number 2 of 6. One cell's values scatter about the glass's.", "atoms_in_the_cell": {"As": 16, "Ge": 11, "Te": 73}, "structure": {"method": "A learned potential's quench, last relaxed in r²SCAN+rVV10 by our DFT code.", "cubic_cell_side_angstrom": 15.08, "positions_angstrom": {"As": [[4.62, 6.15, 10.25], [9.0, 10.98, 8.11], [14.13, 7.41, 4.9], [14.31, 4.19, 0.66], [0.43, 9.82, 13.74], [9.12, 2.77, 3.76], [2.39, 1.51, 3.59], [10.81, 5.52, 0.74], [13.83, 6.25, 7.13], [8.91, 2.88, 7.59], [5.3, 3.75, 9.85], [9.7, 9.2, 6.5], [4.33, 2.56, 2.43], [2.26, 14.33, 2.45], [5.95, 7.27, 1.89], [2.66, 5.01, 7.15]], "Ge": [[11.69, 10.56, 5.77], [10.79, 13.75, 2.75], [10.71, 14.49, 10.09], [8.35, 6.02, 9.22], [2.05, 5.2, 2.31], [9.24, 10.57, 2.65], [12.86, 6.2, 13.01], [2.65, 8.93, 2.97], [4.67, 6.41, 7.8], [10.14, 9.74, 9.92], [12.47, 11.76, 12.35]], "Te": [[12.82, 2.95, 9.03], [9.15, 0.91, 1.89], [5.83, 12.67, 12.0], [9.83, 8.76, 0.89], [12.95, 10.15, 14.32], [2.7, 9.08, 10.88], [7.82, 9.79, 4.74], [7.93, 12.32, 1.27], [2.79, 3.55, 0.42], [1.81, 7.45, 0.98], [2.24, 7.73, 5.22], [5.82, 12.61, 7.28], [4.63, 9.1, 12.85], [7.66, 0.29, 13.02], [3.61, 1.04, 5.83], [7.07, 1.03, 7.62], [7.38, 8.07, 14.86], [8.04, 14.92, 10.25], [0.57, 10.57, 2.76], [11.61, 0.81, 12.23], [11.89, 3.1, 0.45], [14.17, 3.97, 12.46], [2.54, 11.95, 5.74], [6.86, 7.46, 10.72], [14.82, 4.45, 3.28], [4.1, 14.56, 10.91], [0.53, 0.47, 6.48], [11.77, 12.96, 6.75], [11.69, 3.08, 4.34], [0.43, 1.19, 0.49], [0.32, 13.43, 4.52], [10.67, 5.21, 5.82], [10.67, 7.21, 9.46], [4.44, 8.82, 6.77], [9.58, 13.68, 5.2], [4.41, 11.99, 14.27], [2.17, 0.25, 13.51], [4.76, 3.01, 12.31], [4.15, 4.82, 3.81], [1.38, 11.65, 0.39], [4.25, 14.7, 0.22], [6.49, 10.31, 8.7], [8.9, 3.61, 10.11], [4.35, 6.58, 14.21], [10.07, 12.67, 12.69], [12.65, 10.51, 10.04], [11.82, 10.9, 3.17], [10.27, 6.12, 13.23], [5.09, 9.76, 2.44], [13.39, 14.4, 0.59], [4.16, 12.87, 3.64], [6.25, 1.84, 4.87], [14.37, 3.65, 6.84], [13.04, 0.18, 3.26], [0.29, 14.28, 8.86], [7.02, 14.5, 3.09], [11.58, 7.22, 4.16], [6.46, 4.8, 13.5], [13.37, 6.72, 0.5], [1.02, 6.74, 8.34], [14.21, 13.63, 12.42], [14.32, 7.74, 11.43], [1.08, 11.37, 11.69], [11.03, 1.23, 7.81], [7.93, 6.82, 3.58], [7.07, 5.65, 6.94], [8.17, 4.41, 1.93], [14.02, 9.61, 6.44], [1.13, 5.87, 12.34], [9.04, 10.11, 12.25], [9.47, 2.35, 13.23], [3.18, 13.24, 8.46], [2.79, 3.32, 9.18]]}}, "density": {"method": "The volume that VASP's r²SCAN+rVV10 gave after the learned potential's quench.", "known_error": "It was about 4% under the measured density in 32 chalcogenide glasses and films.", "g_per_cm3": 5.48}, "thermal_conductivity": {"method": "Calculated by the harmonic theory of Allen and Feldman, in r²SCAN+rVV10 without spin, by our plane-wave PAW DFT code. That relaxed the cell's atoms again at its volume, to 0.003 eV/Å, and found its force constants by perturbation theory, at 300 eV and Γ. They were interpolated to 4×4×4 wavevectors, with the long-ranged forces of the Born charges. A mode's diffusivity sums its couplings to the others by the heat flux, and we gave that sum's delta function a Gaussian's standard deviation of 0.28 meV, which is four spacings of the lower half of the modes. The modes have Bose–Einstein statistics, and the structure is frozen at every temperature. Anharmonicity, the long free paths of sound waves, any electrons' heat and a film's interfaces are left out.", "known_error": "It usually reads low, and it failed its check on changes. For about 35 chalcogenide glasses and films at room temperature, it gave a median of about 0.75 of the measured value, and 0.6 to 1.15 for eight in ten. Most bulk selenides read about 0.7, as did Ge₂Sb₂Te₅, the best-measured film, while one laboratory's films and two Te-rich glasses mostly read high. It followed the changes among bulk Ge–Ga–Se glasses, but among like tellurides it did worse than assuming none. Other temperatures are unchecked, and many such glasses soften or crystallise below 600 K.", "at_300_k_w_per_m_k": 0.131, "along_x_y_and_z_at_300_k_w_per_m_k": [0.134, 0.129, 0.129], "by_temperature_w_per_m_k": {"100 K": 0.124, "150 K": 0.128, "200 K": 0.13, "250 K": 0.13, "300 K": 0.131, "400 K": 0.131, "500 K": 0.131, "600 K": 0.131}}, "dielectric_response": {"method": "Perturbation theory in r²SCAN+rVV10 by our DFT code, on one shifted k-point, with the ions' part from the harmonic modes at Γ. One soft mode can dominate that part in a cell.", "known_error": "These weren't checked against measurements, and defect levels in a quenched cell's gap can inflate them. In 99 chalcogenide cells the electronic constant was a median 6% above that of a method in VASP, and the static one 9%. In this cell, the program warned that the k-points may be too few for this response.", "electronic_dielectric_constant": 16.7, "static_dielectric_constant": 34.6, "mean_born_charges_e": {"As": 1.24, "Ge": 2.06, "Te": -0.58}}, "run_times": ["r²SCAN+rVV10 relaxation, perturbation theory with a field and Allen–Feldman sums in our DFT code (100 atoms): 3,163 s on 16 vCPUs (AMD EPYC)."]}